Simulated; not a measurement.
{"material": "ZrO2 with La on 3.12% of the cation sites and Ta on 3.12% of the cation sites, stress-free", "series": ["Fluorite oxides with 1 La on cation sites and 1 Ta on cation sites, in a cell of 32 formula units, stress-free: the host changes", "ZrO2 with 1 X on cation sites and 1 Ta on cation sites, in a cell of 32 formula units, stress-free: the element X changes", "ZrO2 with 1 La on cation sites and 1 X on cation sites, in a cell of 32 formula units, stress-free: the element X changes", "ZrO2 with n La on cation sites and n Ta on cation sites, in a cell of 32 formula units, stress-free: the number n changes"], "method": "Plane-wave PAW DFT in our DFT code, with static nuclei, in a neutral periodic cell of 32 formula units, Zr30LaTaO64. Structures were searched with the learned potential PET-MAD, which also proposed the steps, and relaxed on r²SCAN+rVV10's forces at the k-point (¼, ¼, ¼). Values in r²SCAN, PBEsol and LDA are each relaxed again in that functional, on its own lattice, and HSE06's are single points on the r²SCAN+rVV10 structures. Energies, gaps and charges are taken on four k-points that include Γ, after a search for lower electronic states, which also tries spin in the main method, and in the others if the gap is narrow. A gap is between the last filled and the first empty level there, a defect's included. The smooth cutoff is centred at 570 eV, or 510 eV in HSE06. The cell's edges are free and its angles held. The polar phase's long axis is a, its polar and spacer layers alternate along b, and its polar axis is c. Space groups are those of the pure oxides. The starting state was tested for a plateau by relaxing its atoms further, towards 0.001 eV/Å, and then its cell if they moved, and any fall of over 0.5 meV per formula unit was kept. The reversed states and any minimum on a route weren't tested so. The cations are in one fixed quasi-random arrangement. Coordinations are Hoppe's effective ones, with their weighted bond lengths. The dopants' and vacancies' sites aren't searched again in the reversed state, so it can differ in energy. Uniform reversal is a climbing elastic band on which the rows of anions along c are held in step, as is the ions' net shift along a and b. The atoms are otherwise free. A barrier is its top over the starting state. That top wasn't tested for a second unstable direction, so a lower way may lie beside it. The polarisation is half the charge that a reversal moves along c, by Berry phases. Those phases, and the images' and the reversed state's energies, are at (¼, ¼, ¼). The steepest slope is the field along c at which the band's own path would run downhill throughout. Nothing is relaxed in a field, so it only estimates the intrinsic coercive field. Real films switch by nuclei and moving walls, at lower fields. The free path holds no atoms, and its barrier depends on the cell's size. It was searched with PET-MAD, on which its way between the saddles rests. The other methods have only the saddle that is highest in the main one.", "known_errors": ["The checks against measurements give mean differences, for r²SCAN+rVV10 unless another method is named. Our marks were set beforehand. A value's is in brackets, and changes between compositions or stresses have to be within 50% of their size, with 80% going the right way.", "The polarisation by the tetragonal route, against spontaneous ones inferred from Y-doped HfO2 films: 12% off on 3 values (mark 20%). This met our marks.", "That polarisation, against √3 times the remanent one of (111) HfO2 films with Ce, Y or Zr: 2.1 times as large on 5 values (mark 20%); the changes are 46% off; 2 of 2 go the right way. This missed our marks. A remanent value counts only the part of a film that is polar and switches.", "The steepest slope of a uniform reversal's energy against its polarisation, on the route where it's least, against the coercive fields along c of (111) HfO2 films with Ce, Y or Zr: 7.7 times as large on 5 values (mark 50%). This missed our marks. Films switch by nuclei and moving walls.", "Barriers have no measured values. Other dopants weren't checked, nor the effects of vacancies or strain.", "VASP's r²SCAN+rVV10 differs by 4% on 22 barriers (of 74 meV per formula unit on average).", "In undoped crystals, on 24 barriers (of 106 meV per formula unit on average), the differences from the RPA are 5% for r²SCAN+rVV10, 7% for r²SCAN, 5% for PBEsol, 9% for LDA and 12% for HSE06.", "The free path is searched twice, the second time harder, and the lower sound one is kept. ", "Our DFT code warns that the Berry phases' mesh is coarse, but 2×2×4 k-points changed 15 polarisations by 0.3% at most.", "Another quasi-random arrangement of the dopants changed 48 uniform barriers by 11% on average, and 37 meV per formula unit at most."], "doubts": ["Some of these results are doubtful; see the notes after them."], "starting_state": {"r²SCAN+rVV10": {"a_b_c_A": [5.283, 5.078, 5.099], "volume_per_cation_site_A3": 34.2, "by_element": {"La": {"coordination": 6.8, "bond_A": 2.369, "bader_charge_e": 2.15}, "Zr": {"coordination": 6.7, "bond_A": 2.147, "bader_charge_e": 2.69}, "Ta": {"coordination": 6.5, "bond_A": 2.046, "bader_charge_e": 3.03}, "O": {"coordination": 3.4, "bond_A": 2.144, "bader_charge_e": -1.34}}, "mean_anion_shifts_from_fluorite_A": {"tetragonal_along_a": 0.358, "polar_along_c": 0.284, "antipolar_along_c": 0.278}}, "gap_eV": {"r²SCAN+rVV10": 4.11, "HSE06": 5.23}}, "uniform_reversal": {"by the tetragonal structure": {"motion": "The threefold oxygens go back through their fluorite sites, and the same layers end polar.", "barrier_meV_per_formula_unit": {"r²SCAN+rVV10": 38.2, "r²SCAN": 37.5, "PBEsol": 36.4, "LDA": 34.4, "HSE06": 37.4}, "polarisation_uC_per_cm2": {"r²SCAN+rVV10": 52.5, "r²SCAN": 50.3, "PBEsol": 53.2, "LDA": 55.4}, "steepest_slope_as_a_field_there_and_back_MV_per_cm": {"r²SCAN+rVV10": [10.1, 9.9], "r²SCAN": [10.1, 9.0], "PBEsol": [9.7, 10.0], "LDA": [10.0, 10.2]}, "reversed_state's_energy_meV_per_formula_unit": {"r²SCAN+rVV10": -4.2, "r²SCAN": -4.0, "PBEsol": -3.7, "LDA": -4.0}, "r²SCAN+rVV10": {"tetragonal_minimum": "yes", "anions'_mean_travel_against_the_cations_A": 0.57, "effective_charge_of_an_anion_over_that_travel_e": -1.97, "images": {"charge_switched_uC_per_cm2": [0.0, 7.5, 14.5, 21.6, 28.4, 40.0, 53.6, 66.1, 75.9, 83.8, 90.9, 97.8, 105.1], "energy_meV_per_formula_unit": [0.0, 6.6, 21.0, 34.0, 38.2, 30.6, 23.0, 28.8, 33.8, 28.7, 15.6, 2.0, -4.2], "largest_force_left_eV_per_A": 0.05}}, "top": {"r²SCAN+rVV10": {"a_b_c_A": [5.262, 5.103, 5.108], "volume_per_cation_site_A3": 34.29, "by_element": {"La": {"coordination": 7.6, "bond_A": 2.391, "bader_charge_e": 2.15}, "Zr": {"coordination": 6.3, "bond_A": 2.137, "bader_charge_e": 2.69}, "Ta": {"coordination": 5.2, "bond_A": 1.982, "bader_charge_e": 3.02}, "O": {"coordination": 3.1, "bond_A": 2.135, "bader_charge_e": -1.34}}, "mean_anion_shifts_from_fluorite_A": {"tetragonal_along_a": 0.307, "polar_along_c": 0.121, "antipolar_along_c": 0.09}}, "gap_eV": {"r²SCAN+rVV10": 4.33, "HSE06": 5.46}}}, "with the layers changing roles": {"motion": "The spacer layers turn polar as the polar ones turn into spacers. Halfway is the Pbcn structure, or the tetragonal one where the antipolar shift vanishes.", "barrier_meV_per_formula_unit": {"r²SCAN+rVV10": 96.5, "r²SCAN": 64.6, "PBEsol": 94.5, "HSE06": 45.9}, "HSE06_along_the_band": {"about": "The r²SCAN+rVV10 top is image 6, where the start is 0. HSE06 was run on each inner image whose r²SCAN+rVV10 energy over the start is positive and exceeds 80% of HSE06's at that top, and its highest counts as its top. Its own path wasn't relaxed.", "energy_by_image_meV_per_formula_unit": {"2": 25.6, "3": 42.0, "4": 43.5, "5": 33.3, "6": 32.3, "7": 39.9, "8": 44.7, "9": 45.9, "10": 27.9}}, "another_way": "In r²SCAN+rVV10 this band keeps an antipolar shift halfway, as the Pbcn structure does. A second band to the same state, begun by the tetragonal structure, has a barrier of 37.6 meV per formula unit. So this route's other values aren't for the lowest way to that state.", "polarisation_uC_per_cm2": {"r²SCAN+rVV10": 52.6, "r²SCAN": 50.4, "PBEsol": 53.3, "LDA": 55.4}, "steepest_slope_as_a_field_there_and_back_MV_per_cm": {"r²SCAN+rVV10": [13.5, 13.6], "r²SCAN": [10.8, 11.1], "PBEsol": [13.5, 13.8]}, "reversed_state's_energy_meV_per_formula_unit": {"r²SCAN+rVV10": 0.0, "r²SCAN": 0.3, "PBEsol": -0.1, "LDA": -0.3}, "no_field": "In LDA the band takes another way, or is too irregular for one.", "antipolar_shift_near_halfway_A": {"r²SCAN+rVV10": 0.34, "r²SCAN": 0.35, "PBEsol": 0.34, "LDA": 0.02}, "r²SCAN+rVV10": {"anions'_mean_travel_against_the_cations_A": 0.57, "effective_charge_of_an_anion_over_that_travel_e": -1.97, "images": {"charge_switched_uC_per_cm2": [0.0, 10.6, 22.7, 34.1, 44.1, 52.3, 55.4, 56.3, 60.1, 69.8, 81.7, 94.4, 105.2], "energy_meV_per_formula_unit": [0.0, 12.0, 42.8, 73.4, 90.6, 95.2, 96.5, 94.5, 92.6, 75.6, 43.7, 11.6, 0.0], "largest_force_left_eV_per_A": 0.07}}, "top": {"r²SCAN+rVV10": {"a_b_c_A": [5.675, 5.015, 5.212], "volume_per_cation_site_A3": 37.08, "by_element": {"La": {"coordination": 6.0, "bond_A": 2.354, "bader_charge_e": 2.17}, "Zr": {"coordination": 5.7, "bond_A": 2.096, "bader_charge_e": 2.7}, "Ta": {"coordination": 5.7, "bond_A": 1.989, "bader_charge_e": 3.05}, "O": {"coordination": 2.8, "bond_A": 2.094, "bader_charge_e": -1.35}}, "mean_anion_shifts_from_fluorite_A": {"tetragonal_along_a": 0.547, "polar_along_c": -0.02, "antipolar_along_c": 0.354}}, "gap_eV": {"r²SCAN+rVV10": 4.65, "HSE06": 5.78}}}, "across the cation planes": {"motion": "The threefold oxygens go on through a plane of cations, by the Pbcm structure. That moves charge the opposite way to the other two routes.", "barrier_meV_per_formula_unit": {"r²SCAN+rVV10": 126.6, "r²SCAN": 139.0, "PBEsol": 130.7, "LDA": 127.8, "HSE06": 159.4}, "polarisation_uC_per_cm2": {"r²SCAN+rVV10": 66.9, "r²SCAN": 68.4, "PBEsol": 66.8, "LDA": 66.5}, "steepest_slope_as_a_field_there_and_back_MV_per_cm": {"r²SCAN+rVV10": [13.8, 14.1], "r²SCAN": [14.6, 14.9], "PBEsol": [14.7, 15.0], "LDA": [14.6, 15.2]}, "reversed_state's_energy_meV_per_formula_unit": {"r²SCAN+rVV10": 0.0, "r²SCAN": 0.3, "PBEsol": 0.0, "LDA": -0.2}, "r²SCAN+rVV10": {"anions'_mean_travel_against_the_cations_A": 0.705, "effective_charge_of_an_anion_over_that_travel_e": -2.03, "images": {"charge_switched_uC_per_cm2": [0.0, 8.4, 18.6, 32.3, 49.1, 67.9, 85.5, 101.1, 114.5, 125.1, 133.7], "energy_meV_per_formula_unit": [0.0, 7.5, 31.2, 71.2, 110.2, 126.4, 111.0, 73.1, 32.9, 7.9, 0.0], "largest_force_left_eV_per_A": 0.07}}, "top": {"r²SCAN+rVV10": {"a_b_c_A": [5.304, 5.015, 5.02], "volume_per_cation_site_A3": 33.38, "by_element": {"La": {"coordination": 6.9, "bond_A": 2.392, "bader_charge_e": 2.14}, "Zr": {"coordination": 6.2, "bond_A": 2.131, "bader_charge_e": 2.67}, "Ta": {"coordination": 5.8, "bond_A": 2.002, "bader_charge_e": 3.01}, "O": {"coordination": 3.0, "bond_A": 2.116, "bader_charge_e": -1.33}}, "mean_anion_shifts_from_fluorite_A": {"tetragonal_along_a": 0.372, "polar_along_c": 0.631, "antipolar_along_c": 0.631}}, "gap_eV": {"r²SCAN+rVV10": 4.16, "HSE06": 5.22}}}}, "easiest_uniform_route": {"r²SCAN+rVV10": "with the layers changing roles or by the tetragonal structure (within 2 meV)", "note": "r²SCAN+rVV10 counts the second band with the layers changing roles. The other methods have only the first bands."}, "lowest_free_path_found": {"search": "PET-MAD relaxed 14 paths, towards 3 reversed states. The one that was kept, by its r²SCAN+rVV10 top, began as the route by the tetragonal structure, taken as a moving front. It has 2 high summits in PET-MAD, of which r²SCAN+rVV10 refined 1. No path began from the second, lower band with the layers changing roles, which might have led to a lower one.", "barrier_meV_per_formula_unit": {"r²SCAN+rVV10": 31.9, "r²SCAN": 30.7, "PBEsol": 30.9, "LDA": 26.2, "HSE06": 31.7}, "r²SCAN+rVV10": {"barrier_eV_per_cell": 1.02, "barrier_over_the_lowest_uniform_one": 0.85, "rows_of_oxygen_at_the_top": {"under a fifth of the way": 2, "on their way": 6, "over four fifths of the way": 0}}, "top": {"r²SCAN+rVV10": {"a_b_c_A": [5.258, 5.101, 5.107], "volume_per_cation_site_A3": 34.24, "by_element": {"La": {"coordination": 7.7, "bond_A": 2.398, "bader_charge_e": 2.15}, "Zr": {"coordination": 6.4, "bond_A": 2.141, "bader_charge_e": 2.69}, "Ta": {"coordination": 5.4, "bond_A": 1.986, "bader_charge_e": 3.02}, "O": {"coordination": 3.2, "bond_A": 2.139, "bader_charge_e": -1.34}}, "mean_anion_shifts_from_fluorite_A": {"tetragonal_along_a": 0.304, "polar_along_c": 0.116, "antipolar_along_c": 0.088}}, "gap_eV": {"r²SCAN+rVV10": 4.41, "HSE06": 5.55}}}, "changes": {"from": "ZrO2, stress-free", "the barrier to uniform reversal by the tetragonal structure, in meV per formula unit": {"r²SCAN+rVV10": -4.0, "r²SCAN": -3.3, "PBEsol": -5.1, "LDA": -4.6, "HSE06": -3.7, "methods_agree_on_the_sign": "yes"}, "the barrier to uniform reversal with the layers changing roles, in meV per formula unit": {"r²SCAN+rVV10": -12.6, "r²SCAN": -14.6, "PBEsol": -13.5, "HSE06": -13.6, "methods_agree_on_the_sign": "yes among these, but there is no value in LDA", "note": "The other case's record lists a doubt on this."}, "the barrier to uniform reversal across the cation planes, in meV per formula unit": {"r²SCAN+rVV10": -2.5, "r²SCAN": -3.4, "PBEsol": -4.1, "LDA": -2.9, "HSE06": -4.4, "methods_agree_on_the_sign": "yes"}, "the barrier on the lowest free path found, in meV per formula unit": {"r²SCAN+rVV10": -10.3, "r²SCAN": -10.1, "PBEsol": -10.7, "LDA": -12.1, "HSE06": -9.2, "methods_agree_on_the_sign": "yes", "note": "The two paths differ in kind, as only one has its rows in step at its top."}, "the polarisation that reverses by the tetragonal structure, in μC/cm²": {"r²SCAN+rVV10": -1.2, "r²SCAN": -1.4, "PBEsol": -1.3, "LDA": -1.0, "methods_agree_on_the_sign": "yes"}, "the polarisation that reverses across the cation planes, in μC/cm²": {"r²SCAN+rVV10": 0.4, "r²SCAN": 0.6, "PBEsol": 0.6, "LDA": 0.4, "methods_agree_on_the_sign": "yes"}}, "r²SCAN+rVV10_structure_at_the_top_by_the_tetragonal_structure": {"cell_A": [[10.525, 0.0, 0.0], [0.0, 10.205, 0.0], [0.0, 0.0, 10.216]], "fractional_positions": {"La": "0.0022 0.0005 0.0157", "Zr": "0.0069 0.0046 0.5131; 0.9961 0.2519 0.2635; 0.9972 0.2497 0.7597; 0.0017 0.5024 0.0108; 0.0047 0.5060 0.5128; 0.9926 0.7474 0.2647; 0.9958 0.7475 0.7619; 0.2451 0.0030 0.2621; 0.2444 0.0025 0.7572; 0.2572 0.2439 0.0042; 0.2578 0.2470 0.5101; 0.2441 0.5023 0.7604; 0.2605 0.7494 0.0116; 0.2579 0.7444 0.5093; 0.5055 0.0026 0.0115; 0.5085 0.0012 0.5093; 0.4952 0.2457 0.2614; 0.4945 0.2440 0.7604; 0.5077 0.5045 0.0086; 0.5099 0.4989 0.5107; 0.4977 0.7485 0.2576; 0.4919 0.7459 0.7580; 0.7429 0.0093 0.2601; 0.7442 0.0002 0.7635; 0.7549 0.2505 0.0114; 0.7597 0.2462 0.5146; 0.7425 0.5050 0.2610; 0.7437 0.5039 0.7607; 0.7562 0.7485 0.0096; 0.7566 0.7500 0.5112", "Ta": "0.2422 0.5028 0.2552", "O": "0.1505 0.1397 0.1464; 0.1029 0.1373 0.3909; 0.1498 0.1282 0.6335; 0.1183 0.1449 0.8803; 0.0879 0.3935 0.1582; 0.1700 0.3917 0.3929; 0.0937 0.3818 0.6430; 0.1614 0.3924 0.9046; 0.1547 0.6236 0.1423; 0.1033 0.6334 0.3902; 0.1474 0.6308 0.6398; 0.1001 0.6344 0.8938; 0.1083 0.8711 0.1689; 0.1685 0.8954 0.4178; 0.0857 0.8896 0.6605; 0.1666 0.8789 0.8979; 0.3951 0.1262 0.1356; 0.3556 0.1130 0.3892; 0.3981 0.1158 0.6370; 0.3570 0.1112 0.8881; 0.3323 0.3720 0.1615; 0.4174 0.3533 0.4130; 0.3385 0.3594 0.6594; 0.4123 0.3571 0.9109; 0.3973 0.6191 0.1381; 0.3454 0.6055 0.3808; 0.3975 0.6157 0.6333; 0.3533 0.6142 0.8874; 0.3490 0.8697 0.1535; 0.4150 0.8521 0.4100; 0.3376 0.8576 0.6576; 0.4143 0.8556 0.9092; 0.6417 0.1337 0.1368; 0.6044 0.1314 0.3866; 0.6479 0.1303 0.6375; 0.6015 0.1346 0.8893; 0.5848 0.3895 0.1583; 0.6659 0.3874 0.4075; 0.5899 0.3863 0.6580; 0.6608 0.3923 0.9081; 0.6463 0.6327 0.1378; 0.5995 0.6308 0.3875; 0.6476 0.6316 0.6375; 0.6029 0.6358 0.8880; 0.5934 0.8887 0.1575; 0.6627 0.8884 0.4056; 0.5877 0.8867 0.6568; 0.6576 0.8928 0.9102; 0.8823 0.1360 0.1507; 0.8533 0.1139 0.3958; 0.9004 0.1228 0.6394; 0.8472 0.1266 0.8823; 0.8394 0.3774 0.1485; 0.9151 0.3629 0.4074; 0.8416 0.3674 0.6547; 0.9136 0.3603 0.9053; 0.8990 0.6261 0.1379; 0.8514 0.6168 0.3902; 0.8977 0.6202 0.6399; 0.8501 0.6093 0.8937; 0.8421 0.8681 0.1567; 0.9155 0.8593 0.4090; 0.8380 0.8687 0.6485; 0.8924 0.8528 0.8909"}}, "notes_on_the_results": {"doubts": ["A force of 0.07 eV/Å is left in the top of the route with the layers changing roles.", "In LDA the band with the layers changing roles settled on another way than in r²SCAN+rVV10, so its top (34.1 meV per formula unit) isn't counted as this route's barrier.", "In r²SCAN+rVV10 and PBEsol the band with the layers changing roles turns sharply at its highest image, which thus wasn't climbing when the band ended. So that barrier is only that image's height, and may be no saddle's."]}, "run_times": ["tighter r²SCAN+rVV10 relaxations of the phases in our DFT code, 12 runs (96 atoms): 39 to 545 s each on 8 vCPUs (AMD EPYC, Intel Xeon).", "one route's r²SCAN+rVV10 relaxations and elastic bands in our DFT code, with starts and steps from PET-MAD, 4 runs (96 atoms): 540 to 1,126 s each on 8 vCPUs (AMD EPYC, Intel Xeon).", "a search for paths with PET-MAD, and its r²SCAN+rVV10 saddles in our DFT code, 2 runs (96 atoms): 633 to 1,821 s each on 16 vCPUs (AMD EPYC).", "r²SCAN+rVV10 single points in our DFT code, with a search for lower electronic states and Bader charges (96 atoms): 529 s on 16 vCPUs (AMD EPYC).", "the phases, bands and saddle relaxed again in r²SCAN, in our DFT code, with steps from PET-MAD (96 atoms): 1,381 s on 8 vCPUs (AMD EPYC).", "tighter r²SCAN relaxations of the phases in our DFT code (96 atoms): 220 s on 8 vCPUs (AMD EPYC).", "r²SCAN single points in our DFT code, with a search for lower electronic states (96 atoms): 358 s on 16 vCPUs (AMD EPYC).", "the phases, bands and saddle relaxed again in PBEsol, in our DFT code, with steps from PET-MAD (96 atoms): 1,511 s on 8 vCPUs (AMD EPYC).", "tighter PBEsol relaxations of the phases in our DFT code (96 atoms): 274 s on 8 vCPUs (Intel Xeon).", "PBEsol single points in our DFT code, with a search for lower electronic states (96 atoms): 95 s on 16 vCPUs (AMD EPYC).", "the phases, bands and saddle relaxed again in LDA, in our DFT code, with steps from PET-MAD (96 atoms): 2,261 s on 8 vCPUs (AMD EPYC).", "tighter LDA relaxations of the phases in our DFT code (96 atoms): 167 s on 8 vCPUs (Intel Xeon).", "LDA single points in our DFT code, with a search for lower electronic states (96 atoms): 319 s on 16 vCPUs (Intel Xeon).", "HSE06 single points in our DFT code, with a search for lower electronic states (96 atoms): 58 s on one H200.", "r²SCAN+rVV10 single points in our DFT code, with a search for lower electronic states and Berry phases (96 atoms): 846 s on 16 vCPUs (AMD EPYC).", "r²SCAN single points in our DFT code, with a search for lower electronic states and Berry phases (96 atoms): 1,266 s on 16 vCPUs (Intel Xeon).", "PBEsol single points in our DFT code, with a search for lower electronic states and Berry phases (96 atoms): 207 s on 16 vCPUs (AMD EPYC).", "LDA single points in our DFT code, with a search for lower electronic states and Berry phases (96 atoms): 523 s on 16 vCPUs (AMD EPYC).", "r²SCAN+rVV10 single points in our DFT code, with a search for lower electronic states, 3 runs (96 atoms): 90 to 139 s each on 16 vCPUs (AMD EPYC, Intel Xeon).", "HSE06 single points in our DFT code, with a search for lower electronic states (96 atoms): 76 s on one H100."]}